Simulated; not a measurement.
{"formula": "AgInW2O8", "space_group": "P2/c", "property": "point defect", "of": {"defect": "Tm on Ag's site"}, "method": {"name": "HSE06 supercell at one k-point, with the atoms held where r²SCAN left them after a search in PBEsol, and corrected for its size, with the 4f electrons of Tm held in the core, as many as Tm³⁺ has", "program": "VASP 6.6.1, with our DFT code for the band gap and the permittivities, and pydefect 0.10.1 for the correction", "known_error": "This sort of defect wasn't checked systematically, but donors' levels deeper than 0.1 eV were 0.3 eV from measured ones on average, and anion vacancies' 0.5 eV; any level at which the 4f shell of Tm gains or loses an electron is missing, and so is any charge that needs one."}, "notes": ["Charges from +2 to 0 were calculated, in a supercell of 96 atoms whose images lie 11.6 Å apart. There, at one mean-value k-point, away from Γ, VASP relaxed ten defect structures with PBEsol, and then, with r²SCAN, the best at each charge that the defect held. A relaxation stops, often at its first step in the second functional, once it is predicted to gain under 4 meV more in the first or 8 meV in the second, and that gain is counted. One that runs out of steps may have up to 50 meV left. The size correction (after Kumagai and Oba) uses a static permittivity of 11.0 to 17.4 by axis.", "The 4f electrons of Tm are held in the core, so any band edge, level or trapping that they would bring is left out.", "Only the nearest neighbours are listed, so longer bonds may be left out.", "In such a compound of W, HSE06's gap may be too wide as well as too narrow, and the levels' depths err with it.", "The remaining notes are on the crystal's structure and ground state.", "r²SCAN puts Cu's and Ag's filled d levels too high, so such a compound's gap is typically 0.8 to 1.5 eV too narrow, and can close."], "caution": "Some of these results are doubtful; see the notes after them.", "structure": {"cell": {"a": 10.271, "b": 5.84, "c": 5.039, "beta": 90.84}, "sites": [["Ag", "2e", 0, 0.186, 0.25], ["In", "2f", 0.5, 0.1858, 0.25], ["W", "4g", 0.2597, 0.3223, 0.7549], ["O", "4g", 0.1476, 0.1319, 0.6197], ["O", "4g", 0.1714, 0.4051, 0.0622], ["O", "4g", 0.369, 0.3961, 0.4514], ["O", "4g", 0.3847, 0.1234, 0.8963]], "relaxed_in": "r²SCAN", "starting_structure": "a calculated one from the Materials Project"}, "values": {"host_band_gap_eV": 3.52, "stable_charges": [2, 1, 0], "further_charges_may_be_stable": true, "transition_levels": [{"charges": "+2/+1", "above_valence_band_eV": 2.56, "below_conduction_band_eV": 0.96}, {"charges": "+1/0", "above_valence_band_eV": null, "below_conduction_band_eV": null}]}, "ground_state": {"method": "r²SCAN", "program": "our DFT code", "energy_above_hull_meV_per_atom": 0, "magnetic_order": "none"}, "notes_on_the_results": {"notes": ["VASP then ran HSE06 on two of the defect's structures and on the perfect cell, with the atoms held. Those are the states that were stable in r²SCAN or might become so, and the hybrid hasn't tested any other charge. The valence-band top is the perfect cell's highest level, moved by r²SCAN's step from its k-point to the true top, and the gap of 3.5 eV is HSE06's by our DFT code. These values leave out spin–orbit coupling, which narrows the ground state's gap by 0.08 eV.", "As the Fermi level rises through the gap, the defect's charge goes from +2 to +1, then 0. (+2/+1) lies 2.56 eV above the valence-band top and 0.96 eV below the conduction-band bottom. (+1/0) isn't settled: at a charge of 0, a further electron may well be held like the one before it, but this method can't show by how much. It isn't known whether the defect can turn negative.", "Counting from the valence-band top, the study from r²SCAN's energies, in the same gap, has (+2/+1) at 2.51 eV; (+1/0) not settled. That study's energy at a charge of +1 isn't plain r²SCAN's, whose self-interaction tends to spread a carrier. The trapped electron's energy is taken from its orbital, as calculated in the same structure without that carrier.", "At a charge of +2, it has 6 O at 2.25 to 2.29 Å, where Ag had 6 O at 2.38 to 2.49 Å. At a charge of +1, with one unpaired electron and 76% of the atoms' spin on one W, it has 6 O at 2.19 to 2.36 Å, where Ag had 6 O at 2.38 to 2.49 Å.", "With self-interaction taken out, the study in r²SCAN traps an electron 1.01 eV from the conduction-band bottom, at a charge of +1. Methods can differ by half an eV or more on such a carrier, even on one structure.", "Another form of this crystal is 3 meV per atom lower, so this one may be unstable to a distortion that this supercell can't hold."]}, "run_times": {"this_property": ["Our DFT code, r²SCAN single point (24 atoms, 36 k-points): 15 s on 4 vCPUs (AMD EPYC).", "Our DFT code, HSE06 single point with band energies (24 atoms, 36 k-points, bands at 6 k-points): 3.8 min on 16 vCPUs (AMD EPYC).", "Our DFT code, r²SCAN single point with band energies (24 atoms, 64 k-points, bands at 4 k-points): 21 s on 4 vCPUs (AMD EPYC).", "Our DFT code, r²SCAN DFPT Γ-point phonons, permittivity and Born charges with their ground state (24 atoms, 48 k-points, further k-points of its own for the field's response): 87 s on 16 vCPUs (AMD EPYC).", "pydefect, finite-size charge corrections, 15 runs: 2 to 5 s each on 4 vCPUs, summing to 43 s.", "Its runs, timed or not, include those on the perfect crystal, and the semilocal search for the defect's structures."]}}